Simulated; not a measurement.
{"formula": "YNi2Pt3", "space_group": "P6/mmm", "property": "relaxed structure and formation energy", "method": {"name": "r²SCAN", "program": "dft", "known_error": "On alloys and other crystals with few anions or none in our tests, it missed measured formation enthalpies by 0.05 eV per atom and volumes by 1.5% on average. Its competing phases and elements may have used any of our builds. Put on one zero, their energies agreed within 0.13 meV per atom in nine of ten, but about one magnetic run in fifty ended in another state."}, "notes": ["A learned potential took the relaxation's first steps, and DFT finished it. No distortion of lower symmetry was looked for, except any that an order of spins or orbitals brings, so the crystal may be unstable against one.", "The values with spin–orbit coupling rest on a further run, with no atom moved. All the others leave it out.", "The hull is built from a list of measured and predicted phases of these elements, in the same method. Most of those were relaxed by a learned potential and then loosely by DFT, which in a few left the potential's cell as it was.", "In our tests the cohesive energies of 22 transition metals missed by 0.4 eV per atom on average, and a compound carries its elements' errors in proportion.", "The states at the Fermi level are averaged over about 0.1 eV.", "The formation energy is relative to hcp Y (ferromagnetic in r²SCAN, unlike the real metal; the moments lower that metal by about 40 meV per Y atom), ferromagnetic fcc Ni and fcc Pt.", "Our list of phases has no other structure of this formula, so none was compared."], "caution": "Some of these results are doubtful; see the notes after them.", "values": {"formation_energy_eV_per_atom": -0.64, "energy_above_hull_meV_per_atom": 65, "cohesive_energy_eV_per_atom": 5.72, "band_gap_eV": 0.0, "states_at_fermi_level_per_eV_per_atom": 0.83, "unenhanced_sommerfeld_coefficient_mJ_per_K2_per_mol_of_atoms": 1.96, "density_g_per_cm3": 13.53, "volume_Å3_per_atom": 16.19, "magnetic_order": "none", "kind_of_order_is_decided_in_this_method": false, "list_of_orders": [{"order": "parallel spins (0.3 μB on Ni)", "energy_meV_per_magnetic_atom": -5.0}, {"order": "parallel spins (0.1 μB on Ni)", "energy_meV_per_magnetic_atom": -2.1}, {"order": "spins opposed in all of the Ni–Ni pairs at 4.04 Å (0.3 μB on Ni)", "energy_meV_per_magnetic_atom": -1.4}, {"order": "no moments", "energy_meV_per_magnetic_atom": 0}], "formation_energy_with_spin_orbit_eV_per_atom": -0.639, "band_gap_with_spin_orbit_eV": 0.0, "states_at_fermi_level_with_spin_orbit_per_eV_per_atom": 0.8, "dimensions_of_bonding": 3, "is_polar": false, "nearest_neighbours_Å": {"Ni–Pt": 2.53, "Y–Ni": 3.04}, "neighbours": {"Y": "6 Ni at 3.04 Å and 12 Pt at 3.32 Å", "Ni": "6 Pt at 2.53 Å, 3 Y at 3.04 Å and 3 Ni at 3.04 Å", "Pt": "4 Ni at 2.53 Å, 4 Pt at 2.64 Å and 4 Y at 3.32 Å [icosahedron]"}, "lowest_mixture_of_other_formulas": [{"formula": "YPt3", "space_group": "Pm-3m", "share_of_atoms": 0.667, "formation_energy_eV_per_atom": -1.057, "structure_is_from": "the Materials Project"}, {"formula": "Ni", "share_of_atoms": 0.333}], "energy_above_that_mixture_meV_per_atom": 65}, "structure": {"cell": {"a": 5.272, "c": 4.037}, "sites": [["Y", "1a", 0, 0, 0], ["Ni", "2c", "1/3", "2/3", 0], ["Pt", "3g", 0.5, 0, 0.5]], "relaxed_in": "r²SCAN", "before_relaxation": {"source": "a calculated one from the Open Quantum Materials Database", "space_group": "P6/mmm", "cell": {"a": 5.29, "c": 4.099}, "sites": [["Y", "1a", 0, 0, 0], ["Ni", "2c", "1/3", "2/3", 0], ["Pt", "3g", 0.5, 0, 0.5]]}}, "notes_on_the_results": {"notes": ["The magnetic order is undecided, since the lowest states are too close to rank with confidence. One of them has a net moment of 0.7 μB per formula unit, and the values are for another.", "This is the lowest state found from 11 collinear starts. The list's distances and energies, per Ni, are from rougher runs with fewer k-points, on the structure relaxed from parallel spins. The differences below zero are too small for those runs to tell, and the lowest had no final run."]}, "run_times": {"relaxation_and_ground_state": ["The learned potential PET-OMat, first guess at the structure, which DFT may not use (6 atoms): 7 s on 4 vCPUs (Intel Xeon).", "r²SCAN single point, 24 runs: from 6 s (6 atoms, 441 k-points, light settings) to 67 s (12 atoms, 216 k-points, spin-polarised, light settings) on 4 vCPUs (AMD EPYC), summing to 8.1 min.", "r²SCAN single point, 7 runs (spin-polarised): from 22 s (12 atoms, 600 k-points) to 37 s (12 atoms, 240 k-points, light settings) on 16 vCPUs (AMD EPYC), summing to 3.3 min.", "r²SCAN relaxation (6 atoms, 441 k-points, 5 steps): 10 s on 4 vCPUs (AMD EPYC).", "r²SCAN relaxation, 3 runs (4 steps): from 8 s (6 atoms, 1,200 k-points) to 21 s (12 atoms, 600 k-points) on 16 vCPUs (AMD EPYC), summing to 41 s.", "r²SCAN single point (6 atoms, 441 k-points, spin-polarised, light settings): 1.9 min on 4 vCPUs (AMD EPYC).", "r²SCAN single point with band energies (6 atoms, 640 k-points, bands at 209 k-points): 13 s on 4 vCPUs (AMD EPYC).", "r²SCAN single point with density of states (6 atoms, 252 k-points, 2,016-point k-mesh for the density of states): 10 s on 4 vCPUs (AMD EPYC).", "r²SCAN+SOC single point with density of states (6 atoms, 252 k-points, 2,016-point k-mesh for the density of states): 21 s on 16 vCPUs (AMD EPYC).", "Together these used 1.9 vCPU-hours."]}}